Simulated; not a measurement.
{"formula": "YbU(PO4)2", "space_group": "C2", "property": "Bader charges", "method": {"name": "r²SCAN+U (U = 1 eV on uranium), with Bader's analysis of the density", "program": "our DFT code", "known_error": "In our tests on over 100 crystals, our DFT code's and VASP's mean charges of an element differed by 0.01 e in the median, and by about 0.3 e at most, in perchlorates, where our DFT code's match a calculation with all the electrons."}, "notes": ["Sites are numbered by element in the order of the structure's list, and are given only where an element's atoms differ by 0.05 e or more.", "A Bader charge is not an oxidation state: in a salt it's usually smaller, and in an alloy it also counts how the atoms share the space.", "Our own script averages the atoms' charges, and gives any maximum of the density on a bond between two like atoms of a non-metal or metalloid to those atoms.", "The values leave out spin–orbit coupling.", "The remaining notes are on the crystal's structure and ground state.", "r²SCAN binds trivalent Yb too weakly, by about 0.6 eV for each Yb atom beyond its usual error, and divalent YbCl₂ by 0.4, in our tests against measurement. It also puts Yb's filled 4f levels too high, which narrows the gap of a compound of divalent Yb or closes it.", "The ground state's moments on uranium are the spins alone, without the orbital moments that spin–orbit coupling brings. The real moments on uranium, and their order, may be quite different, or they may vanish.", "r²SCAN+U can choose the wrong magnetic order, or give one to a crystal that really has none."], "caution": "Some of these results are doubtful; see the notes after them.", "structure": {"cell": {"a": 7.493, "b": 5.059, "c": 7.977, "beta": 91.56}, "sites": [["Yb", "2a", 0, 0, 0], ["U", "2b", 0, 0.9843, 0.5], ["P", "4c", 0.1076, 0.4335, 0.7572], ["O", "4c", 0.0548, 0.244, 0.2513], ["O", "4c", 0.0536, 0.7262, 0.7579], ["O", "4c", 0.213, 0.354, 0.915], ["O", "4c", 0.2017, 0.3729, 0.5892]], "relaxed_in": "r²SCAN+U (U = 1 eV on uranium)", "starting_structure": "a calculated one from the Alexandria database"}, "values": {"mean_charges_e": null}, "ground_state": {"method": "r²SCAN+U", "program": "our DFT code", "energy_above_hull_meV_per_atom": 0, "magnetic_order": "antiferromagnetic"}, "notes_on_the_results": {"notes": ["A run for this analysis departs from the ground state's: the energy differs by over 25 meV per atom and a moment differs by 1.65 μB. So one of the two isn't converged, or they are in different states. For that reason its figures, which follow, don't count as the crystal's values.", "Bader charges, in e, as each element's mean: Yb +2.01, U +2.57, P +3.87 and O −1.54.", "Where an element's atoms differ, their charges by site are: U +2.50 to +2.65.", "The atoms' regions have mean volumes, in Å³, of: Yb 13.2, U 17.9, P 2.8 and O 14.3.", "The remaining notes are on the crystal's structure and ground state.", "The ground state's Fermi level lies less than 0.1 eV above a gap of about 0.6 eV, with 2 electrons between them for every 24 atoms, and less than 0.1 eV below a gap of about 1.5 eV, with 2 holes between them for every 24 atoms.", "The crystal comes out as a metal with its U, which suits insulators: a U favours moments, and an order of charges or orbitals that would open a gap can be missed.", "A further run with spin–orbit coupling ended with markedly other moments than the ground state's, which may or may not be the coupling's doing."]}, "run_times": {"this_property": ["Our DFT code, r²SCAN+U single point with Bader charges, with its SCF unconverged (24 atoms, 384 k-points, spin-polarised): 41 min on 16 vCPUs (Intel Xeon).", "Our DFT code, r²SCAN+U single point with Bader charges (24 atoms, 384 k-points, spin-polarised): 99 min on 32 vCPUs (Intel Xeon).", "Together these used 64 vCPU-hours."]}}